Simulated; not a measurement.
{"formula": "KHF2", "space_group": "I4/mcm", "property": "point defect", "of": {"defect": "Ba on K's site"}, "method": {"name": "r²SCAN supercell at one k-point, searched from several starting structures in PBEsol, relaxed in VASP, given its energies by single points in our DFT code, corrected for its size, and set against HSE06's band edges", "program": "VASP 6.6.1 for the supercells' structures, with our DFT code for their energies, our DFT code for the band edges and the permittivity, and pydefect 0.10.1 for the correction", "known_error": "Twenty donors' levels were 0.15 eV from measured ones on average, but the seven deeper than 0.1 eV were 0.4 off and the worst 1.4; formation energies were 0.5 eV off for Schottky and Frenkel pairs, nearly all in halides, and a like calculation of neutral oxygen vacancies was 0.8 eV off. All those tests but the oxygen vacancies' had VASP's energies for the supercells, and not our DFT code's. The cells weren't relaxed again in our DFT code, which would usually change the energies only slightly."}, "notes": ["Charges from +1 to −1 were calculated, in a supercell of 64 atoms whose images lie 10.4 Å apart. There, at one mean-value k-point, away from Γ, VASP relaxed ten defect structures with PBEsol, and then, with r²SCAN, the best at each charge that the defect held. A relaxation stops, often at its first step in the second functional, once it is predicted to gain under 4 meV more in the first or 8 meV in the second, and that gain is counted. One that runs out of steps may have up to 50 meV left. The size correction (after Kumagai and Oba) uses a static permittivity of 4.5 to 6.9 by axis.", "The remaining notes are on the crystal's structure and ground state.", "The gap of a halide in r²SCAN is typically 25 to 35% too narrow, by our tests."], "caution": "Some of these results are doubtful; see the notes after them.", "values": {"host_band_gap_eV": 9.4, "stable_charges": [1, 0], "further_charges_may_be_stable": true, "transition_levels": [{"charges": "+1/0", "above_valence_band_eV": null, "below_conduction_band_eV": null}], "formation_energy_with_fermi_level_at_valence_band_top_eV": {"+1": -4.29, "0": null}, "formation_energy_with_fermi_level_in_mid_gap_eV": 0.41, "growth_for_these_energies": {"favours_the_defect": "most", "chemical_potentials_from_elements_at_0_K_eV": {"Ba": -6.26, "K": -2.71}, "in_equilibrium_with": ["H₂ gas at 1000 K and 1 bar", "solid BaF₂ from the Materials Project"]}, "unpaired_electrons": {"+1": 0, "0": 1}}, "structure": {"cell": {"a": 5.615, "c": 6.731}, "sites": [["K", "4a", 0, 0, 0.25], ["H", "4d", 0, 0.5, 0], ["F", "8h", 0.1434, 0.6434, 0]], "relaxed_in": "r²SCAN", "starting_structure": "a measured one from the Crystallography Open Database"}, "ground_state": {"method": "r²SCAN", "program": "our DFT code", "energy_above_hull_meV_per_atom": 0, "magnetic_order": "none"}, "notes_on_the_results": {"notes": ["Aligned by the mean electrostatic potential, HSE06's valence-band top lies 1.09 eV below r²SCAN's, and its conduction-band bottom 0.31 eV above r²SCAN's, whose gap is 7.99 eV with the supercell's settings. Unless it is said below, a deep level stays put while those edges move, so its depth changes by that edge's shift.", "The formation energies and levels are from single points in our DFT code with r²SCAN, at the same k-point, on the structures that VASP relaxed: the perfect cell's and the defect's at a charge of +1, and also as the trapped electron distorts it. The elements' energies are our DFT code's too, as the chemical potentials are. The structures, the spins, the orbitals that decide which states count and the relaxation that follows a capture are VASP's. So are r²SCAN's own gap and band edges above.", "It isn't known whether the defect can turn negative.", "At a charge of +1, it has 8 F at 2.66 to 2.70 Å and 8 H at 3.27 to 3.30 Å, where K had 8 F at 2.74 Å and 8 H at 3.27 Å. At a charge of 0 the defect has the localised electron. 54% of its orbital is on one Ba. The Ba's 8 bonds to F, of 2.66 to 2.70 Å, lengthen by between 0.06 and 0.17 Å.", "The following capture's numbers are only for information, and aren't settled, since the energy of one of its two charges isn't. At a charge of 0 the defect can capture a hole from the valence-band top, which frees 8.46 eV. The atoms then move, by 3.0 amu^½ Å in mass-weighted distance, and give 1.20 eV to phonons, so the emission peaks at 7.26 eV. Of that relaxation, 0.71 eV is the correction for the cell's size, mostly for the ions' polarisation beyond it. The motion and its forces are only those within the cell. By the forces that set off that motion, the phonons' mean energy is 88 meV, and so the Huang–Rhys factor is 14. That makes the band 0.76 eV wide at half its height in the cold, and 0.79 eV at 300 K. The two states' parabolas cross 11.0 eV up, which is the classical barrier to capture without light. Any error in HSE06's gap passes into these energies.", "At a charge of −1 the extra electrons spread widely from each of the search's usual starting structures that settled in PBEsol, whose conduction band lies too low. So four distorted starting structures were relaxed again at a k-point where that band lies 0.76 eV higher. None gave a settled structure with those electrons localised in the gap. A DX centre isn't ruled out.", "At a charge of 0 the electron is loosely trapped. In our tests such ones came out up to 1.1 eV deeper than in HSE06, so that charge's energy and levels aren't settled.", "These numbers aren't settled, and are only for information. With the Fermi level at the valence-band top, the formation energy came out at 4.17 eV at a charge of 0. A localised carrier's energy is from an orbital of the distorted cell without it, and moves with its band edge from r²SCAN to HSE06. Counted from the valence-band top, the runs put the level (+1/0) at 8.46 eV.", "F₂ and H₂ are taken as no richer than at 1000 K and 1 bar, and all else is at 0 K. With the Fermi level less than 4.29 eV above the valence-band top its energy is below zero, so it would form until it had pushed the Fermi level back.", "Only the nearest neighbours are listed, so longer bonds may be left out. HSE06 often makes so wide a gap too narrow, by a few tenths of an eV or, in the widest, by over 2 eV, so levels may lie further from one edge or both than is given, and one just inside the true gap may be missed. The edges' error also passes into the formation energies of charged states, and of those with a shallow or localised carrier."]}, "run_times": {"this_property": ["Our DFT code, r²SCAN single point (8 atoms, 5×5×5 k-mesh): 5 s on 4 vCPUs (AMD EPYC).", "Our DFT code, HSE06 single point with band energies, 2 runs (8 atoms, 75 k-points): 11 s (bands at 1 k-point) and 13 s (bands at 2 k-points) on 16 vCPUs (AMD EPYC).", "Our DFT code, r²SCAN single point with band energies (8 atoms, 6×6×6 k-mesh, bands at 4 k-points): 6 s on 4 vCPUs (AMD EPYC).", "Our DFT code, r²SCAN DFPT Γ-point phonons, permittivity and Born charges with their ground state (8 atoms, 5×5×5 k-mesh, further k-points of its own for the field's response): 14 s on 16 vCPUs (AMD EPYC).", "pydefect, finite-size charge corrections, 13 runs: 2 to 3 s each on 4 vCPUs, summing to 33 s.", "Our DFT code, r²SCAN single point, 3 runs (64 atoms, 1 k-point): from 29 s (charged cell) to 35 s on 4 vCPUs (Intel Xeon), summing to 96 s.", "Our DFT code, r²SCAN single point with band energies (8 atoms, 6×6×6 k-mesh, bands at 18 k-points): 14 s on 4 vCPUs (Intel Xeon).", "Its runs, timed or not, include those on the perfect crystal, and any on an element, but not those behind its hull of competing phases."]}}